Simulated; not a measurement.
{"formula": "CoC5PO3NH4", "space_group": "P2_1/c", "property": "a calculation that gave no result", "of": {"calculation": "magnetocrystalline anisotropy", "settings": {"functional": "r2SCAN", "self-consistent": false}}, "method": {"name": "magnetocrystalline anisotropy, for the crystal as relaxed in r²SCAN+rVV10", "program": "dft"}, "notes": ["The remaining notes are on the crystal's structure and ground state.", "Without a U, the gap in r²SCAN+rVV10 of a compound with moments on an open d shell can be several times too narrow.", "r²SCAN+rVV10 can choose the wrong magnetic order, or give one to a crystal that really has none."], "caution": "The crystal's structure or ground state is in some doubt; see the notes after the results.", "structure": {"cell": {"a": 5.095, "b": 14.837, "c": 9.504, "beta": 118.65}, "sites": [["N", "4e", 0.2211, 0.1019, 0.1509], ["H", "4e", 0.0263, 0.5533, 0.0895], ["H", "4e", -0.0025, 0.1769, 0.2441], ["H", "4e", 0.1684, 0.6, 0.8928], ["H", "4e", 0.434, 0.0174, 0.0675], ["Co", "4e", 0.2125, 0.2031, 0.0084], ["C", "4e", 0.0763, 0.041, 0.3357], ["C", "4e", 0.0932, 0.1115, 0.2448], ["C", "4e", 0.1885, 0.5428, 0.8272], ["C", "4e", 0.3218, 0.5534, 0.7294], ["C", "4e", 0.3342, 0.0212, 0.1451], ["P", "4e", 0.4553, 0.6626, 0.7066], ["O", "4e", 0.1935, 0.7277, 0.6586], ["O", "4e", 0.2854, 0.1875, 0.6299], ["O", "4e", 0.4523, 0.1504, 0.9229]], "relaxed_in": "r²SCAN+rVV10", "starting_structure": "a measured one from the Crystallography Open Database"}, "ground_state": {"method": "r²SCAN+rVV10", "program": "dft", "energy_above_hull_meV_per_atom": 198, "magnetic_order": "ferrimagnetic", "kind_of_order_is_decided_in_this_method": false}, "notes_on_the_results": {"notes": ["The anisotropy is not settled, since the spins' response to spin–orbit coupling comes out unstable. An unstable response may be the method's fault, or the calculated collinear order may be no minimum.", "The remaining notes are on the crystal's structure and ground state.", "The magnetic order is undecided, since the lowest states are too close to rank with confidence.", "The gap depends on the order: in r²SCAN+rVV10 and on the same k-points, another state, with opposed spins and no net moment, has a gap that is 0.19 eV wider."]}, "run_times": {"this_calculation": ["r²SCAN single point with force-theorem magnetic anisotropy, stopped by an error, 3 runs (60 atoms, 20 k-points, spin-polarised): 4.0 to 5.2 min each on 16 vCPUs (AMD EPYC), summing to 14 min."]}}